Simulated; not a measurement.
{"formula": "CuHAsO4·H2O", "space_group": "P-1", "property": "magnetic ground state among collinear orders", "method": {"name": "r²SCAN+U+rVV10 (U = 3 eV on Cu)", "program": "dft", "known_error": "It can choose the wrong order, or give one to a crystal that really has none, and on three antiferromagnets of divalent Cu in our tests, r²SCAN with a U made the strongest coupling 1.3 to 1.9 times the measured one. Its competing phases and elements may have used any of our builds. Put on one zero, their energies agreed within 0.13 meV per atom in nine of ten, but about one magnetic run in fifty ended in another state."}, "notes": ["The moments are spins alone, and a site's is that within a sphere whose radius is about 0.4 of its atom's shortest bond.", "A label such as Cu1 counts that element's sites, in the structure's order.", "In our tests on ten oxides and oxychlorides of divalent Cu, the gap in r²SCAN with a U missed measured ones by 0.4 eV on average, and was from 1.0 too narrow to 0.4 too wide."], "caution": "Some of these results are doubtful; see the notes after them.", "structure": {"cell": {"a": 6.419, "b": 8.012, "c": 15.508, "alpha": 86.88, "beta": 83.44, "gamma": 84.47}, "sites": [["Cu", "2i", 0.1123, 0.1451, 0.0482], ["Cu", "2i", 0.1472, 0.0872, 0.4327], ["Cu", "2i", 0.3616, 0.3636, 0.5436], ["Cu", "2i", 0.3881, 0.4079, 0.9385], ["H", "2i", 0.0609, 0.1627, 0.2785], ["H", "2i", 0.0954, 0.9024, 0.1684], ["H", "2i", 0.1124, 0.6303, 0.2413], ["H", "2i", 0.1494, 0.3168, 0.319], ["H", "2i", 0.1554, 0.5036, 0.6857], ["H", "2i", 0.2086, 0.658, 0.8533], ["H", "2i", 0.2753, 1.015, 0.1782], ["H", "2i", 0.3477, 0.9187, 0.7491], ["H", "2i", 0.367, 0.8267, 0.3561], ["H", "2i", 0.3321, 0.6205, 0.6907], ["H", "2i", 0.3919, 0.3808, 0.7738], ["H", "2i", 0.4316, 0.1969, 0.8205], ["As", "2i", 0.0852, 0.5579, 0.1032], ["As", "2i", 0.1413, 0.6377, 0.4109], ["As", "2i", 0.3516, 0.971, 0.6043], ["As", "2i", 0.3945, 0.8542, 0.9064], ["O", "2i", 0.0233, 0.3724, 0.1461], ["O", "2i", 0.0791, 0.3226, 0.5215], ["O", "2i", 0.0993, 0.344, 0.9571], ["O", "2i", 0.0804, 0.6941, 0.1859], ["O", "2i", 0.11, 0.5177, 0.3297], ["O", "2i", 0.1283, 0.0201, 0.1639], ["O", "2i", 0.1596, 0.1924, 0.3171], ["O", "2i", 0.1523, 0.9527, 0.5438], ["O", "2i", 0.1666, 0.9136, 0.9656], ["O", "2i", 0.2091, 0.8272, 0.3605], ["O", "2i", 0.2728, 0.8714, 0.7019], ["O", "2i", 0.3089, 0.5038, 0.684], ["O", "2i", 0.3226, 0.5527, 0.0428], ["O", "2i", 0.3457, 0.5716, 0.4686], ["O", "2i", 0.3641, 0.667, 0.8595], ["O", "2i", 0.3916, 0.1687, 0.6269], ["O", "2i", 0.4099, 0.1795, 0.03], ["O", "2i", 0.4327, 0.1403, 0.4413], ["O", "2i", 0.4525, 0.3174, 0.8228], ["O", "2i", 0.4551, 0.9871, 0.8215]], "relaxed_in": "r²SCAN+U+rVV10 (U = 3 eV on Cu)", "starting_structure": "a measured one from the Crystallography Open Database"}, "values": {"magnetic_order": "antiferromagnetic", "kind_of_order_is_decided_in_this_method": true, "net_moment_μB_per_formula_unit": 0.0, "site_moments_μB": {"Cu1": [0.76, -0.76], "Cu2": [0.75, -0.75], "Cu3": [0.75, -0.75], "Cu4": [0.76, -0.76], "O2": [0.05, -0.05], "O9": [0.04, -0.04], "O16": [0.04, -0.04], "O17": [0.04, -0.04], "O18": [0.05, -0.05]}, "list_of_orders": [{"order": "the ground state's order (spins opposed in all of the Cu2–Cu2 pairs at 3.01 Å, all of the Cu1–Cu4 pairs at 3.18 Å, none of the Cu2–Cu3 pairs at 3.36 Å and all of the Cu1–Cu2 pairs at 5.99 Å)", "energy_meV_per_magnetic_atom": -9.1}, {"order": "spins opposed in all of the Cu2–Cu2 pairs at 3.01 Å, all of the Cu1–Cu4 pairs at 3.18 Å, none of the Cu2–Cu3 pairs at 3.36 Å and none of the Cu1–Cu2 pairs at 5.99 Å", "energy_meV_per_magnetic_atom": -9.1}, {"order": "spins opposed in all of the Cu2–Cu2 pairs at 3.01 Å, all of the Cu1–Cu4 pairs at 3.18 Å, all of the Cu2–Cu3 pairs at 3.36 Å and all of the Cu1–Cu2 pairs at 5.99 Å", "energy_meV_per_magnetic_atom": -9.0}, {"order": "parallel spins", "energy_meV_per_magnetic_atom": 0}]}, "ground_state": {"method": "r²SCAN+U+rVV10", "program": "dft", "energy_above_hull_meV_per_atom": 0}, "notes_on_the_results": {"notes": ["By their coarse meshes of k-points, the list's energies can be several meV off.", "Spins are opposed in all of the Cu2–Cu2 pairs at 3.03 Å and in all of the Cu4–Cu4 pairs at 3.04 Å.", "This is the lowest state found from 54 collinear starts. The list's distances and energies, per Cu, are from rougher runs with fewer k-points, on the structure relaxed from parallel spins. With the two compared states relaxed and with the full k-points, this state lies 9.6 meV per Cu below parallel spins. The list leaves out further states, from −9.0 up.", "The electrons with a U may settle in several states, and this is the lowest that a search found in this cell."]}}